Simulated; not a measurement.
{"formula": "BaH2At", "space_group": "Fmmm", "property": "effective masses", "method": {"name": "r²SCAN+rVV10 without spin–orbit coupling or phonons, as the bare bands' conductivity masses, averaged over each edge's carriers at 300 K", "program": "The DFT code and BoltzTraP2 26.3.1", "known_error": "Without spin–orbit coupling, masses in compounds of Tl, Pb, Bi, Po or At can be far off, and in our tests on two lead chalcogenides were about four times the measured ones or more."}, "notes": ["The layers lie in the ab plane.", "A carrier's mass is the harmonic mean over directions.", "The distance to the next band is the least at one k-point, among the states within 0.1 eV of the edge.", "Spin–orbit coupling on its heavy atoms can change the masses markedly.", "Coordinates of k are in the reciprocal axes of the conventional cell.", "The remaining notes are on the crystal's structure and ground state.", "Nearly all the compounds of At from which the hull is built are copies of like elements' compounds, so a missing competing phase is likelier than usual.", "Spin–orbit coupling, left out unless a result names it, is strong in At. In our r²SCAN tests it raised four astatides' formation energies by 0.2 eV per At atom, lowered KAtF₄'s by as much, and narrowed the astatides' gaps by up to 0.9 eV.", "The gap in r²SCAN+rVV10 is typically 20 to 30% too narrow, by our tests.", "With spin–orbit coupling a gap in r²SCAN+rVV10 is usually too narrow, so it needn't be nearer the real one than the gap without."], "values": {"electron_mass_mₑ": 0.63, "electron_masses_by_direction_mₑ": {"along a": 0.42, "along b": 0.43, "along c": 11}, "electron_mass_within_layers_mₑ": 0.43, "electron_density_of_states_mass_mₑ": 0.98, "effective_density_of_conduction_states_at_300_K_per_cm3": 2.4e+19, "conduction_bottom_at": "Γ", "distance_to_the_next_conduction_band_eV": 0.52, "hole_mass_mₑ": 0.8, "hole_masses_by_direction_mₑ": {"along c": 0.33, "along b": 2.6, "along a": 2.7}, "hole_mass_within_layers_mₑ": 2.7, "hole_density_of_states_mass_mₑ": 2.8, "effective_density_of_valence_states_at_300_K_per_cm3": 1.2e+20, "valence_top_at": "near k = (0.02, 0.21, 1)", "distance_to_the_next_valence_band_eV": 0.89}, "structure": {"cell": {"a": 6.571, "b": 6.587, "c": 19.809}, "sites": [["Ba", "8i", 0, 0, 0.1832], ["H", "8f", 0.25, 0.25, 0.25], ["H", "8g", 0.057, 0, 0], ["At", "8i", 0, 0, 0.3945]], "relaxed_in": "r²SCAN+rVV10", "starting_structure": "a guess, made by putting other elements into another crystal's structure, with its cell estimated from like compounds, by learned potentials and a fit to DFT's volumes"}, "ground_state": {"method": "r²SCAN+rVV10", "program": "dft", "energy_above_hull_meV_per_atom": 25, "magnetic_order": "none"}, "notes_on_the_results": {"notes": ["The remaining notes are on the crystal's structure and ground state.", "The crystal's relaxation began in space group Cm with 8 atoms in the primitive cell, and ended within 0.03 Å of the higher symmetry of space group Fmmm."]}, "run_times": {"this_property": ["r²SCAN+rVV10 single point with band energies, 3 runs (8 atoms, 48 k-points): from 32 s (bands at 1 k-point) to 42 s (bands at 70 k-points) on 4 vCPUs (Intel Xeon), summing to 1.9 min.", "r²SCAN+rVV10 single point with band energies, 4 runs (8 atoms, 48 k-points): from 21 s (bands at 320 k-points) to 47 s (bands at 261 k-points) on 16 vCPUs, summing to 2.3 min.", "BoltzTraP2, band interpolation and Boltzmann transport (8 atoms, 2 bands, 616 irreducible k-points): 23 s on 4 vCPUs (AMD EPYC).", "Together these used 46 vCPU-minutes."]}}